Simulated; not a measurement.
{"formula": "Ca3NiSn4", "space_group": "Pmmn", "property": "orbital make-up of the electronic states", "method": {"name": "r²SCAN, with Löwdin's projections of the states", "program": "our DFT code", "known_error": "In our tests on 61 crystals, our DFT code and VASP agreed within 0.05 eV on a centre and 1 point on a share nine times in ten, but another choice of orbitals often changes a share by 10 to 60% of itself, and typically moves a centre by 0.1 eV, or by 0.3 for an early metal's d and 0.7 for a metal's p."}, "notes": ["Our DFT code projects the states on free atoms' orbitals, made orthogonal by Löwdin's method, and our own script averages over energy, so counts and shares are approximate.", "A shell's centre is the mean energy of the middle 80% of its filled states, over all its element's atoms, and its marks are the means around their 10% and 90% points. Its count includes its share of the bonds, so a formally empty shell has one too.", "Energies are from the Fermi level, and states are counted down to −12 eV, or −17 for Sn 5s and Sn 5p. A shell may have gaps between its marks, so its centre is a mean and needn't be a level. Weight in a distant band can pull a mark far out, and the centre too.", "Densities of states are of both spins, and are converged to about 5%, except beside narrow peaks and in dips. Those at the Fermi level are averaged over about 0.1 eV, so beside a steep edge they take in its tail.", "The rest of the states lies in shells that aren't named, such as most elements' outer s, or in no orbital, as between the atoms. Most metals' empty p shells aren't projected on, so their neighbours' counts and shares take in part of that weight.", "The empty d shell of Ca is projected on for the shares, and not for the counts.", "The d shell of Ca is wide enough to take in part of the neighbours' states, so its weight at the Fermi level can be too high.", "These states are calculated without spin–orbit coupling, which would split Sn 5p."], "values": {"filled_shells": {"Ni 3d": {"electrons_per_atom": 9.0, "centre_eV": -1.63, "lower_mark_eV": -2.7, "upper_mark_eV": -0.9}, "Sn 5s": {"electrons_per_atom": 1.6, "centre_eV": -7.38, "lower_mark_eV": -10.1, "upper_mark_eV": -3.1}, "Sn 5p": {"electrons_per_atom": 3.2, "centre_eV": -2.66, "lower_mark_eV": -6.2, "upper_mark_eV": -0.6}}, "states_at_the_fermi_level_per_eV_per_atom": 0.52, "mean_states_per_eV_per_atom_in_ranges_from_the_fermi_level": {"−1.5 to 0 eV": 0.68, "−0.3 to 0 eV": 0.55, "0 to 0.3 eV": 0.45, "0 to 1.5 eV": 0.5}, "shares_at_the_fermi_level_percent": {"Sn 5p": 45, "Ca 3d": 31, "Ni 3d": 12, "Sn 5s": 4, "the rest": 8}, "states_at_the_fermi_level_per_eV_per_atom_of_its_element": {"Ca 3d": 0.43, "Ni 3d": 0.5, "Sn 5s": 0.042, "Sn 5p": 0.46}}, "structure": {"origin_choice": 2, "cell": {"a": 6.02, "b": 11.258, "c": 6.172}, "sites": [["Ca", "2a", 0.25, 0.25, 0.0439], ["Ca", "4e", 0.25, 0.5101, 0.6614], ["Ni", "2b", 0.25, 0.75, 0.8267], ["Sn", "4e", 0.25, 0.6004, 0.1441], ["Sn", "4f", 0.0074, 0.25, 0.5123]], "relaxed_in": "r²SCAN", "starting_structure": "a calculated one from the Alexandria database"}, "ground_state": {"method": "r²SCAN", "program": "our DFT code", "energy_above_hull_meV_per_atom": 125, "magnetic_order": "none"}, "notes_on_the_results": {"notes": ["Within 1.5 eV of the Fermi level the density of states, per eV and atom and averaged over about 0.1 eV, is highest (1.29) at −1.30 eV. It stays above half of that from −2.83 to −0.78 eV, which reaches beyond those 1.5 eV. Within 1.5 eV of the Fermi level it is lowest (0.33) at −0.50 eV."]}, "run_times": {"this_property": ["Our DFT code, r²SCAN single point with density of states, 2 runs (16 atoms, 144 k-points, 726-point k-mesh for the density of states): 34 to 77 s each on 16 vCPUs.", "Of these, the runs added for the analysis of the shells (methods run: r²SCAN) used 9.1 vCPU-minutes.", "Of these, the runs added for the analysis of the Fermi level (methods run: r²SCAN) used 21 vCPU-minutes.", "A calculation may also rest on runs that weren't added for it."]}}